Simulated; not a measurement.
{"material": "amorphous SiO₂/largely crystalline HfO₂ with an oxide layer of 75% Sn and 25% Y", "family": "dipole layers between amorphous silica and largely crystalline hafnia", "design": {"dopant": "Sn", "codopant": "Y", "share": 25}, "added_cations_1e14_per_cm2": {"Sn": 5.44, "Y": 1.81}, "method": "Learned potentials made this structure. NEP89 quenched the two films, and PET-MAD relaxed them, and then, with every mass set to 25 u, melted the middle of the stack at 5000 K, held it at 3200 K for 4.5 ps, cooled it to 1400 K in 9 ps and then to 100 K, and relaxed it. r²SCAN at 500 eV (PAW, Γ point, dipole correction) then relaxed it for up to 12 steps, towards 0.12 eV/Å. Atoms tagged 0 stayed where the potentials put them, and those tagged 2 moved as one body. The undoped stacks' and crystalline oxides' values were calculated beforehand in the DFT code, with the same PAW files. A threshold shift is the vacuum step of a blank, which is the same stack with a layer of HfO₂, less this stack's.", "check_against_measurements": "This method missed its check: for six elements, differences between mean shifts were 0.32 V off, where 0.25 was allowed and predicting no change gives 0.44. That supports a large change's direction, and not its size. The other quantities are unchecked. No measured shift was compared for Sn. Measured with Y alone, in other stacks: −0.14 V for 0.1 nm of its oxide, and −0.22 V for 0.7 nm (Zheng et al., IEEE Transactions on Electron Devices, 2022).", "limits": "There is no silicon channel, gate metal or fixed charge, and the layer was put at the interface by hand. The potentials have no explicit long-range electrostatics. PET-MAD's energies favour large dipoles more than r²SCAN's do, so it probably exaggerates differences between layers. The slab's free faces can set its gap. The melt's height is fixed by an assumed volume for each oxide, which the added thickness mostly repeats.", "note": "This is one small glass. Its step scatters from glass to glass by 0.6 to 1.2 V, depending on the layer, so only the mean of many is a prediction. A state's shares are as the DFT code divides it among the atoms, and another division would give other shares.", "zero_of_the_shifts": "The blank only adds HfO₂ to HfO₂, which should shift nothing, yet its vacuum step lies 0.26 ± 0.05 V from that of the stack with no layer, for an unknown cause. So the zero of these shifts is unsure by about that much, and those from the blank were mostly more negative than the measured ones. This layer's mean shift is negative from the blank and positive from the stack with no layer, so the calculation doesn't show which way it moves a threshold.", "threshold_shift_of_all_cells_V": {"mean": -0.056, "standard_error": 0.067, "cells": 123, "mean_from_the_stack_with_no_layer": 0.187}, "r2SCAN": {"vacuum_step_hafnia_less_silica_eV": -1.651, "slab_gap_eV": 3.083, "highest_filled_state_shares": {"Si": 0.0, "O": 0.96, "Hf": 0.02, "Sn": 0.01, "Y": 0.01}, "lowest_empty_state_shares": {"Si": 0.03, "O": 0.57, "Hf": 0.03, "Sn": 0.36, "Y": 0.0}, "threshold_shift_V": -0.262, "largest_force_left_eV_per_angstrom": 0.095, "dopants": {"Sn": {"effective_coordination_number": 4.99, "oxygen_bond_angstrom": 2.029, "share_of_its_oxygens_on_Si": 0.56, "share_of_its_oxygens_on_Hf": 0.48}, "Y": {"effective_coordination_number": 5.58, "oxygen_bond_angstrom": 2.304, "share_of_its_oxygens_on_Si": 0.3, "share_of_its_oxygens_on_Hf": 0.7}}, "Si_O_Si_bridges": 36, "oxygens_on_one_Si": 25, "O_O_bonds": 0}, "structure_from_the_learned_potentials": {"cell_angstrom": [10.5, 10.5, 29.0], "elements": "Si Si O O O O Si Si O Si Si Si O O Si O O O O O Si Si Si O Si Si O O Si Si O Si O O O O O Si Si O O O O O O O O O O O Si O Si O O O Si O O O Si O O O O O O O O Si Si O O O O O O O O Hf Hf O Hf Hf O O Hf O O Hf Hf O O O Hf O O O O O O O Hf O O Hf Hf Hf Hf O O Hf Hf O O O Hf Hf O O O O O O Hf O O Hf Hf O O O O Hf O O Hf O O O Hf O Hf O Sn O O O O O O O Sn O Sn O O O O Sn O Y O Y Sn Sn O", "tags": "01010001011101111101010101100000111011110001101110110101101000011001101012222211222222211221121212121111111222211221222111212212121221111122111111111111111111111111111", "positions_angstrom": [[0.085, 1.847, 6.132], [1.12, 8.266, 9.228], [5.733, 1.923, 8.795], [1.703, 3.962, 11.358], [9.48, 2.924, 5.501], [9.494, 8.159, 6.072], [8.336, 3.964, 6.128], [8.531, 8.538, 12.155], [6.788, 7.422, 5.842], [3.236, 4.216, 10.977], [6.903, 1.971, 9.9], [9.406, 9.445, 19.045], [6.843, 3.628, 5.553], [4.417, 3.604, 11.994], [4.704, 6.886, 10.825], [3.46, 5.841, 10.973], [5.937, 5.925, 10.442], [6.313, 0.646, 15.755], [8.656, 5.58, 6.024], [4.924, 7.666, 12.22], [0.212, 9.227, 6.423], [0.147, 3.428, 11.349], [4.4, 2.756, 8.4], [0.098, 1.831, 11.63], [8.275, 7.118, 6.504], [8.848, 7.121, 9.565], [1.468, 9.211, 10.5], [4.267, 8.167, 5.061], [3.259, 9.254, 5.811], [3.869, 7.798, 8.179], [1.657, 8.867, 5.7], [5.261, 3.991, 5.814], [7.112, 9.093, 12.704], [8.473, 5.711, 10.264], [8.972, 7.244, 13.139], [4.216, 2.88, 5.189], [2.995, 1.156, 11.369], [5.595, 8.802, 13.225], [7.168, 4.994, 10.834], [3.594, 3.48, 9.581], [1.594, 2.156, 5.583], [10.28, 0.24, 5.936], [2.362, 7.375, 8.607], [4.632, 7.938, 9.599], [8.312, 8.261, 10.579], [8.092, 7.309, 8.124], [8.336, 1.573, 9.25], [8.4, 2.254, 17.116], [7.033, 3.53, 10.279], [3.715, 9.208, 7.382], [4.633, 2.434, 19.474], [4.737, 10.177, 13.251], [5.203, 6.975, 5.74], [2.432, 0.373, 18.144], [8.313, 3.641, 7.708], [7.11, 4.848, 12.484], [7.757, 3.67, 16.506], [0.012, 2.103, 7.734], [10.457, 7.16, 9.522], [4.516, 6.73, 7.18], [3.172, 1.799, 5.86], [5.078, 5.465, 5.114], [3.427, 1.845, 7.471], [9.047, 7.923, 18.46], [10.024, 3.564, 9.823], [3.462, 0.288, 5.304], [4.916, 3.97, 7.427], [8.252, 9.022, 15.5], [6.4, 1.142, 11.184], [9.313, 2.744, 8.602], [5.495, 1.975, 15.426], [0.502, 9.185, 8.042], [2.931, 9.478, 20.268], [4.373, 4.157, 22.126], [1.897, 2.402, 23.884], [4.706, 5.907, 23.938], [9.955, 2.4, 23.939], [1.897, 5.904, 23.885], [5.817, 2.381, 20.561], [2.67, 4.207, 16.124], [3.263, 9.404, 22.411], [7.146, 9.406, 23.883], [5.851, 7.653, 23.513], [0.599, 4.149, 23.514], [4.373, 0.655, 22.127], [1.845, 7.655, 21.925], [0.598, 7.651, 23.512], [10.444, 4.203, 17.979], [6.748, 5.624, 14.775], [0.601, 0.65, 23.514], [8.514, 9.403, 22.411], [9.072, 6.497, 15.819], [1.441, 2.543, 16.272], [9.625, 0.652, 22.126], [4.142, 9.668, 18.562], [7.096, 7.65, 21.926], [0.348, 9.128, 19.984], [1.897, 9.402, 23.884], [7.727, 4.649, 17.794], [7.147, 5.906, 23.885], [3.497, 7.625, 18.604], [3.813, 9.268, 16.642], [7.129, 4.18, 19.792], [1.688, 8.56, 15.262], [5.094, 1.067, 18.655], [10.229, 6.174, 17.479], [1.411, 4.247, 19.736], [3.262, 5.906, 22.411], [5.848, 0.653, 23.513], [4.705, 9.403, 23.938], [7.143, 2.402, 23.883], [2.707, 7.514, 16.536], [7.089, 7.398, 15.845], [9.956, 5.901, 23.936], [1.846, 4.154, 21.928], [5.823, 9.296, 19.733], [8.512, 2.4, 22.412], [8.513, 5.901, 22.411], [4.703, 2.407, 23.939], [8.34, 9.485, 20.343], [3.179, 2.404, 20.19], [9.842, 4.309, 12.476], [9.623, 4.149, 22.127], [8.209, 2.391, 20.14], [3.263, 2.406, 22.411], [7.095, 0.653, 21.927], [8.229, 5.855, 20.275], [5.848, 4.155, 23.514], [10.454, 2.208, 17.532], [7.093, 4.155, 21.928], [0.468, 6.024, 19.625], [1.846, 0.656, 21.926], [9.624, 7.652, 22.124], [7.14, 7.58, 19.582], [5.829, 5.988, 19.829], [2.95, 5.796, 20.295], [6.904, 0.659, 19.869], [1.358, 5.728, 16.144], [4.374, 7.655, 22.124], [9.955, 9.401, 23.938], [1.407, 0.462, 19.824], [8.741, 3.869, 15.226], [1.747, 7.59, 19.804], [4.013, 5.859, 16.7], [5.442, 4.471, 13.685], [6.22, 3.294, 16.066], [2.693, 4.288, 18.215], [0.692, 2.362, 19.51], [5.66, 2.384, 13.81], [1.119, 7.678, 17.79], [7.905, 10.274, 18.222], [3.664, 4.58, 14.446], [4.729, 1.378, 12.199], [5.181, 3.769, 18.699], [4.276, 5.644, 18.677], [1.415, 0.118, 13.74], [10.115, 0.509, 15.96], [10.207, 0.337, 18.574], [9.755, 9.572, 12.42], [1.238, 0.243, 11.789], [3.938, 1.984, 15.783], [2.374, 0.365, 15.72], [5.649, 8.137, 14.691], [10.304, 9.135, 14.504], [8.156, 0.312, 16.336], [8.733, 5.316, 13.83], [6.457, 7.474, 17.681]]}, "structure_after_r2SCAN": {"cell_angstrom": [10.5, 10.5, 29.0], "elements": "Si Si O O O O Si Si O Si Si Si O O Si O O O O O Si Si Si O Si Si O O Si Si O Si O O O O O Si Si O O O O O O O O O O O Si O Si O O O Si O O O Si O O O O O O O O Si Si O O O O O O O O Hf Hf O Hf Hf O O Hf O O Hf Hf O O O Hf O O O O O O O Hf O O Hf Hf Hf Hf O O Hf Hf O O O Hf Hf O O O O O O Hf O O Hf Hf O O O O Hf O O Hf O O O Hf O Hf O Sn O O O O O O O Sn O Sn O O O O Sn O Y O Y Sn Sn O", "tags": "01010001011101111101010101100000111011110001101110110101101000011001101012222211222222211221121212121111111222211221222111212212121221111122111111111111111111111111111", "positions_angstrom": [[0.085, 1.847, 6.132], [1.107, 8.23, 9.2], [5.733, 1.923, 8.795], [1.775, 3.833, 11.406], [9.48, 2.924, 5.501], [9.494, 8.159, 6.072], [8.336, 3.964, 6.128], [8.595, 8.396, 12.172], [6.788, 7.422, 5.842], [3.295, 4.114, 10.995], [6.924, 1.876, 9.868], [9.665, 8.795, 18.863], [6.843, 3.628, 5.553], [4.522, 3.424, 11.897], [4.755, 6.787, 10.791], [3.524, 5.738, 11.027], [5.96, 5.815, 10.34], [6.511, 0.288, 15.51], [8.656, 5.58, 6.024], [5.038, 7.564, 12.173], [0.212, 9.227, 6.423], [0.229, 3.285, 11.35], [4.4, 2.756, 8.4], [0.19, 1.693, 11.656], [8.275, 7.118, 6.504], [8.857, 7.055, 9.539], [1.477, 9.122, 10.49], [4.267, 8.167, 5.061], [3.259, 9.254, 5.811], [3.869, 7.798, 8.179], [1.657, 8.867, 5.7], [5.261, 3.991, 5.814], [7.203, 9.027, 12.719], [8.505, 5.608, 10.165], [9.011, 7.056, 13.085], [4.216, 2.88, 5.189], [3.05, 0.965, 11.432], [5.718, 8.624, 13.231], [7.205, 4.912, 10.765], [3.552, 3.445, 9.556], [1.594, 2.156, 5.583], [10.28, 0.24, 5.936], [2.362, 7.375, 8.607], [4.635, 7.878, 9.603], [8.328, 8.149, 10.6], [8.092, 7.309, 8.124], [8.352, 1.526, 9.193], [8.63, 1.795, 16.982], [7.088, 3.405, 10.336], [3.715, 9.208, 7.382], [4.911, 1.769, 19.298], [4.796, 9.985, 13.362], [5.203, 6.975, 5.74], [2.758, -0.32, 17.971], [8.313, 3.641, 7.708], [7.17, 4.818, 12.413], [8.041, 3.232, 16.386], [0.012, 2.103, 7.734], [10.462, 7.107, 9.47], [4.516, 6.73, 7.18], [3.172, 1.799, 5.86], [5.078, 5.465, 5.114], [3.427, 1.845, 7.471], [9.232, 7.285, 18.288], [10.066, 3.466, 9.855], [3.462, 0.288, 5.304], [4.916, 3.97, 7.427], [8.427, 8.582, 15.433], [6.431, 0.942, 11.091], [9.313, 2.744, 8.602], [5.751, 1.674, 15.286], [0.502, 9.185, 8.042], [3.202, 8.792, 20.102], [4.643, 3.474, 21.954], [2.166, 1.718, 23.711], [4.976, 5.223, 23.765], [10.225, 1.716, 23.766], [2.167, 5.221, 23.712], [6.068, 1.706, 20.414], [2.862, 3.573, 15.959], [3.533, 8.72, 22.238], [7.415, 8.722, 23.71], [6.12, 6.969, 23.34], [0.869, 3.466, 23.341], [4.643, -0.029, 21.954], [2.115, 6.971, 21.753], [0.868, 6.967, 23.34], [10.735, 3.53, 17.793], [6.875, 5.241, 14.774], [0.871, -0.033, 23.341], [8.784, 8.719, 22.238], [9.284, 6.089, 15.638], [1.718, 1.857, 16.098], [9.895, -0.032, 21.953], [4.439, 8.952, 18.41], [7.366, 6.967, 21.753], [0.594, 8.46, 19.822], [2.166, 8.719, 23.711], [8.106, 4.238, 17.661], [7.417, 5.222, 23.713], [3.684, 6.95, 18.43], [4.094, 8.577, 16.486], [7.406, 3.534, 19.642], [1.92, 8.049, 15.132], [5.363, 0.399, 18.479], [10.413, 5.504, 17.328], [1.668, 3.552, 19.546], [3.532, 5.223, 22.239], [6.118, -0.03, 23.341], [4.975, 8.72, 23.765], [7.413, 1.719, 23.71], [2.862, 6.88, 16.369], [7.238, 7.008, 15.783], [10.226, 5.217, 23.763], [2.115, 3.47, 21.755], [6.079, 8.662, 19.675], [8.782, 1.717, 22.239], [8.783, 5.218, 22.238], [4.973, 1.723, 23.766], [8.607, 8.837, 20.164], [3.457, 1.739, 20.012], [9.936, 4.173, 12.456], [9.893, 3.466, 21.954], [8.48, 1.754, 19.98], [3.533, 1.722, 22.238], [7.365, -0.031, 21.754], [8.48, 5.198, 20.136], [6.118, 3.471, 23.342], [10.715, 1.54, 17.32], [7.363, 3.471, 21.755], [0.713, 5.341, 19.44], [2.116, -0.028, 21.753], [9.894, 6.969, 21.951], [7.373, 6.949, 19.461], [6.082, 5.348, 19.64], [3.208, 5.11, 20.119], [7.148, 0.011, 19.717], [1.53, 5.113, 16.016], [4.644, 6.972, 21.952], [10.225, 8.717, 23.765], [1.698, -0.222, 19.622], [8.933, 3.496, 15.072], [1.966, 6.911, 19.634], [4.229, 5.225, 16.54], [5.543, 4.248, 13.566], [6.482, 2.902, 16.032], [2.962, 3.616, 18.038], [0.98, 1.664, 19.303], [5.851, 2.176, 13.692], [1.291, 7.046, 17.634], [8.131, 9.725, 18.066], [3.743, 4.223, 14.288], [4.811, 1.159, 12.165], [5.476, 3.126, 18.559], [4.52, 4.99, 18.497], [1.615, -0.317, 13.699], [10.209, 0.07, 15.772], [10.506, -0.37, 18.336], [9.852, 9.391, 12.443], [1.262, 0.069, 11.824], [4.195, 1.649, 15.659], [2.877, -0.251, 15.489], [5.851, 7.806, 14.611], [10.505, 8.697, 14.448], [8.286, -0.12, 16.207], [8.836, 5.082, 13.804], [6.544, 7.043, 17.598]]}, "run_times": ["melt and quench of 2 cells with the learned potential PET-MAD, 64 runs (167 atoms): 2,192 to 5,399 s each on 4 vCPUs (AMD EPYC, Intel Xeon).", "r²SCAN relaxation, 127 runs (167 atoms): 117 to 1,279 s each on 16 vCPUs (AMD EPYC, Intel Xeon).", "HSE06 single point, 4 runs (167 atoms): 496 to 995 s each on 16 vCPUs (AMD EPYC, Intel Xeon)."]}